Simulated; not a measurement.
{"formula": "In2SiF6", "space_group": "Fmmm", "property": "large polarons", "method": {"name": "r²SCAN+rVV10, by Fröhlich's model and Feynman's solution of it, from the band masses, the Born charges and the vibrations at Γ, with the response to a field in r²SCAN", "program": "dft", "known_error": "In our tests on six simple semiconductors and halides, the electrons' coupling lay within 20% of the value that follows from measurements in five (listed by Devreese, arXiv:cond-mat/0004497) and was half of it in CuCl (whose measured phonon we took from memory), and holes, edges of d or f bands and compounds of Pb, Bi or Po weren't tested."}, "notes": ["Spin–orbit coupling is left out. Where an edge is made of the levels of In, other than s levels, it can change that carrier's mass severalfold, and the other values change with the mass.", "Masses are in electron masses, at the polar phonons' energy from each band edge, and α is the Fröhlich coupling. The model leaves out short-range forces, which can trap a carrier whatever its α.", "Here k is in the reciprocal vectors of the cell that is given.", "The remaining notes are on the crystal's structure and ground state.", "The gap of a halide in r²SCAN+rVV10 is typically 25 to 35% too narrow, by our tests."], "caution": "Some of these results are doubtful; see the notes after them.", "structure": {"cell": {"a": 6.041, "b": 7.084, "c": 13.273}, "sites": [["In", "8i", 0, 0, 0.3417], ["Si", "4a", 0, 0, 0], ["F", "8g", 0.2837, 0, 0], ["F", "16m", 0, 0.1666, 0.0906]], "relaxed_in": "r²SCAN+rVV10", "starting_structure": "a guess, made by putting other elements into another crystal's structure, and relaxing or resizing it with learned potentials"}, "values": {"electron_frohlich_coupling": 5.52, "electron_polaron_binding_meV": null, "electron_polaron_mass_m_e": null, "hole_frohlich_coupling": 5.63, "hole_polaron_binding_meV": null, "hole_polaron_mass_m_e": null, "mean_longitudinal_polar_phonon_meV": 31}, "ground_state": {"method": "r²SCAN+rVV10", "program": "dft", "energy_above_hull_meV_per_atom": 0, "magnetic_order": "none"}, "notes_on_the_results": {"notes": ["ε∞ is 3.32 and ε₀ is 14.8, and 1/ε∞ − 1/ε₀, as a mean over directions, is 0.234. The longitudinal polar modes that screen most lie between 17 and 98 meV. One mean stands for them only roughly.", "Electrons, at the zone-boundary point k = (0, 1, 1): the conductivity mass is 0.99, and α uses ⟨√m⟩² = 1.1. Summed over the polar modes, α is 5.52, and with a mean phonon of 32 meV the length √(ħ/2mω) is 10.4 Å. The polaron is bound by 194 meV, and its mass is 8.2. With the band's anisotropy, the coupling is taken to add to the polaron's mass as α = 6.28 would in a round band. By direction and band, the masses run from about 0.53 to 2.1 or more, so one mass stands for them only roughly. The polaron's binding and mass count as no value, since so strongly coupled a carrier may well trap itself and hop, which a large polaron's model doesn't describe.", "Holes, at Γ: the conductivity mass is 0.87, and α uses ⟨√m⟩² = 1.1. Summed over the polar modes, α is 5.63, and with a mean phonon of 31 meV the length √(ħ/2mω) is 10.5 Å. The polaron is bound by 193 meV, and its mass is 26. With the band's anisotropy, the coupling is taken to add to the polaron's mass as α = 7.90 would in a round band. By direction and band, the masses run from about 0.43 to 8.8 or more, so one mass stands for them only roughly. The polaron's binding and mass count as no value, since so strongly coupled a carrier may well trap itself and hop, which a large polaron's model doesn't describe.", "The lowest vibration at Γ, at 23 cm⁻¹, is too near zero to tell whether the crystal would distort.", "The remaining notes are on the crystal's structure and ground state.", "The crystal's relaxation began in space group C2/m with 9 atoms in the primitive cell, and ended within 0.03 Å of the higher symmetry of space group Fmmm."]}, "run_times": {"this_property": ["r²SCAN+rVV10 finite-difference Γ-point phonons with their ground state (9 atoms, 72 k-points): 68 s on 16 vCPUs (Intel Xeon).", "r²SCAN DFPT permittivity and Born charges with their ground state (9 atoms, 72 k-points, further k-points of its own for the field's response): 28 s on 16 vCPUs (AMD EPYC).", "r²SCAN+rVV10 single point with band energies, 2 runs (9 atoms, 72 k-points, bands at 105 k-points): 9 to 13 s each on 16 vCPUs (Intel Xeon).", "r²SCAN+rVV10 single point with band energies (9 atoms, 72 k-points, bands at 6 k-points): 7 s on 4 vCPUs (Intel Xeon).", "Together these used 32 vCPU-minutes."]}}